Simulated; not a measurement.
{"formula": "Y2CuZn16", "space_group": "R3m", "property": "orbital make-up of the electronic states", "method": {"name": "r²SCAN, with Löwdin's projections of the states", "program": "our DFT code", "known_error": "In our tests on 61 crystals, our DFT code and VASP agreed within 0.05 eV on a centre and 1 point on a share nine times in ten, but another choice of orbitals often changes a share by 10 to 60% of itself, and typically moves a centre by 0.1 eV, or by 0.3 for an early metal's d and 0.7 for a metal's p."}, "notes": ["Our DFT code projects the states on free atoms' orbitals, made orthogonal by Löwdin's method, and our own script averages over energy, so counts and shares are approximate.", "A shell's centre is the mean energy of the middle 80% of its filled states, over all its element's atoms, and its marks are the means around their 10% and 90% points. Its count includes its share of the bonds, so a formally empty shell has one too.", "In our tests against measurement (in arXiv:1505.05245 and arXiv:2007.11150), r²SCAN put the d states of Zn and Cd 1.6 to 3.2 eV too high.", "Energies are from the Fermi level, and states are counted down to −12 eV, or −17 for Y 4d and Zn 3d. A shell may have gaps between its marks, so its centre is a mean and needn't be a level. Weight in a distant band can pull a mark far out, and the centre too.", "Densities of states are of both spins, and are converged to about 5%, except beside narrow peaks and in dips. Those at the Fermi level are averaged over about 0.1 eV, so beside a steep edge they take in its tail.", "The d shell of Y is wide enough to take in part of the neighbours' states, so its weight in the filled states and at the Fermi level can be too high."], "caution": "Some of these results are doubtful; see the notes after them.", "values": {"filled_shells": {"Y 4d": {"electrons_per_atom": 3.0, "centre_eV": -2.07, "lower_mark_eV": -6.7, "upper_mark_eV": -0.3}, "Cu 3d": {"electrons_per_atom": 9.8, "centre_eV": -3.09, "lower_mark_eV": -3.9, "upper_mark_eV": -2.4}, "Zn 3d": {"electrons_per_atom": 10.0, "centre_eV": -7.74, "lower_mark_eV": -8.5, "upper_mark_eV": -7.2}}, "states_at_the_fermi_level_per_eV_per_atom": 0.26, "mean_states_per_eV_per_atom_in_ranges_from_the_fermi_level": {"−1.5 to 0 eV": 0.35, "−0.3 to 0 eV": 0.31, "0 to 0.3 eV": 0.24, "0 to 1.5 eV": 0.2}, "shares_at_the_fermi_level_percent": {"Y 4d": 34, "Zn 3d": 2, "Cu 3d": 1, "the rest": 63}, "states_at_the_fermi_level_per_eV_per_atom_of_its_element": {"Y 4d": 0.85, "Cu 3d": 0.068, "Zn 3d": 0.007}}, "structure": {"cell": {"a": 8.821, "c": 12.95}, "sites": [["Y", "3a", 0, 0, 0], ["Y", "3a", 0, 0, 0.3287], ["Cu", "3a", 0, 0, 0.5649], ["Zn", "3a", 0, 0, 0.762], ["Zn", "9b", 0.1642, 0.8358, 0.15], ["Zn", "9b", 0.1639, 0.8361, 0.4965], ["Zn", "9b", 0.1707, 0.8293, 0.844], ["Zn", "18c", 0.0412, 0.3745, 0.3296]], "relaxed_in": "r²SCAN", "starting_structure": "a calculated one from the Alexandria database"}, "ground_state": {"method": "r²SCAN", "program": "our DFT code", "energy_above_hull_meV_per_atom": 13, "magnetic_order": "none"}, "notes_on_the_results": {"notes": ["Within 1.5 eV of the Fermi level the density of states, per eV and atom and averaged over about 0.1 eV, is highest (0.40) at −1.45 eV. Within 1.5 eV of the Fermi level it is lowest (0.15) at +0.90 eV.", "The rest of the states lies in shells that aren't named, such as most elements' outer s, or in no orbital, as between the atoms. At the Fermi level it is so large that the named shells are a poor description. Most metals' empty p shells aren't projected on, so their neighbours' counts and shares take in part of that weight."]}, "run_times": {"this_property": ["Our DFT code, r²SCAN single point with density of states (19 atoms, 6×6×6 k-mesh, 10×10×10 k-mesh for the density of states): 57 s on 16 vCPUs (AMD EPYC)."]}}